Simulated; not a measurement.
{"formula": "Mg2GeO4", "space_group": "Fd-3m", "property": "point defect", "of": {"defect": "Li on Mg's site"}, "method": {"name": "HSE06 supercell at one k-point, with the atoms held where r²SCAN left them after a search in PBEsol, and corrected for its size", "program": "VASP 6.6.1, with our DFT code for the band gap and the permittivities, and pydefect 0.10.1 for the correction", "known_error": "Only two deep acceptors' levels were checked, which were 0.06 and 0.13 eV deeper than measured; it binds localised holes less deeply than our study in r²SCAN, by up to 2 eV in the widest gaps."}, "notes": ["Charges from +1 to −1 were calculated, in a supercell of 84 atoms whose images lie 10.1 Å apart. There, at one mean-value k-point, away from Γ, VASP relaxed seven defect structures with PBEsol, and then, with r²SCAN, the best at each charge that the defect held. A relaxation stops, often at its first step in the second functional, once it is predicted to gain under 4 meV more in the first or 8 meV in the second, and that gain is counted. One that runs out of steps may have up to 50 meV left. The size correction (after Kumagai and Oba) uses a static permittivity of 8.0.", "Only the nearest neighbours are listed, so longer bonds may be left out.", "The remaining notes are on the crystal's structure and ground state.", "The measured crystal that matches it was made under high pressure, and may be only metastable at normal pressure.", "The gap in r²SCAN is typically 20 to 30% too narrow, by our tests."], "caution": "Some of these results are doubtful; see the notes after them.", "structure": {"origin_choice": 2, "cell": {"a": 8.248}, "sites": [["Mg", "16c", 0, 0, 0], ["Ge", "8b", 0.375, 0.375, 0.375], ["O", "32e", 0.2502, 0.2502, 0.2502]], "relaxed_in": "r²SCAN", "starting_structure": "a measured one from the Crystallography Open Database"}, "values": {"host_band_gap_eV": 5.22, "stable_charges": [0, -1], "further_charges_may_be_stable": true, "transition_levels": [{"charges": "0/-1", "above_valence_band_eV": 0.91, "below_conduction_band_eV": 4.31}]}, "ground_state": {"method": "r²SCAN", "program": "our DFT code", "energy_above_hull_meV_per_atom": 0, "magnetic_order": "none"}, "notes_on_the_results": {"notes": ["VASP then ran HSE06 on two of the defect's structures and on the perfect cell, with the atoms held. Those are the states that were stable in r²SCAN or might become so, and the hybrid hasn't tested any other charge. The valence-band top is the perfect cell's highest level, moved by r²SCAN's step from its k-point to the true top, and the gap of 5.2 eV is HSE06's by our DFT code.", "As the Fermi level rises through the gap, the defect's charge goes from 0 to −1. (0/−1) lies 0.91 eV above the valence-band top and 4.31 eV below the conduction-band bottom. No positive state was found to be stable in the gap (but no starting structure put a second hole into the first one's distortion).", "Counting from the valence-band top, the study from r²SCAN's energies, in the same gap, has (0/−1) at 1.64 eV. That study's energy at a charge of 0 isn't plain r²SCAN's, whose self-interaction tends to spread a carrier. The trapped hole's energy is taken from its orbital, as calculated in the same structure without that carrier.", "At a charge of −1, it has 6 O at 2.07 to 2.10 Å, where Mg had 6 O at 2.06 Å. At a charge of 0, with one unpaired electron and 72% of the atoms' spin on one O, it has 5 O at 1.90 to 2.12 Å, where Mg had 6 O at 2.06 Å.", "With self-interaction taken out, the study in r²SCAN traps a hole 1.64 eV from the valence-band top, at a charge of 0. Methods can differ by half an eV or more on such a carrier, even on one structure.", "HSE06 often makes so wide a gap too narrow, by a few tenths of an eV or, in the widest, by over 2 eV, so levels may lie further from one edge or both than is given, and one just inside the true gap may be missed.", "The remaining notes are on the crystal's structure and ground state.", "Learned potentials relaxed some other structures of this formula and put them higher, and DFT didn't calculate them, so one may still be lower."]}, "run_times": {"this_property": ["Our DFT code, r²SCAN single point (14 atoms, 4×4×4 k-mesh): 2 s on 4 vCPUs (AMD EPYC).", "Our DFT code, HSE06 single point (14 atoms, 4×4×4 k-mesh): 8 s on 16 vCPUs (AMD EPYC).", "Our DFT code, r²SCAN single point with band energies (14 atoms, 5×5×5 k-mesh, bands at 4 k-points): 2 s on 4 vCPUs (AMD EPYC).", "Our DFT code, r²SCAN DFPT Γ-point phonons, permittivity and Born charges with their ground state (14 atoms, 4×4×4 k-mesh, 4×4×4 k-mesh for the field's response in a reduced basis): 1.7 min on 16 vCPUs (Intel Xeon).", "pydefect, finite-size charge corrections, 13 runs: 2 s each on 4 vCPUs (Intel Xeon), summing to 26 s.", "Its runs, timed or not, include those on the perfect crystal, and the semilocal search for the defect's structures."]}}